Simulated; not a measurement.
{"formula": "Nb4Mo3Re", "space_group": "Pmmm", "property": "electric field gradients and quadrupole couplings", "method": {"name": "r²SCAN", "program": "dft", "known_error": "In our tests on 74 crystals, 83 quadrupole couplings of various elements lay typically 10% from the measured ones, and within 25% four times in five, though small ones can be far off."}, "notes": ["The gradients are for atoms at rest. Vzz is the tensor's principal value of largest size. A coupling is the size of eQVzz/h, for the isotope's tabulated quadrupole moment Q (Stone, IAEA, INDC(NDS)-0833, 2021). A site's number counts its element's sites in the structure's order. The gradients are calculated with harder PAW data than usual, which can change the gradients at elements other than Re by about a tenth.", "Spin–orbit coupling is left out, which can move the gradients at and beside Re. In our tests it moved some heavy elements' by next to nothing, and Bi's in Bi₂Se₃ by over half."], "caution": "Some of these results are doubtful; see the notes after them.", "values": {"sites": {"Nb1": {"Vzz_1e21_V_per_m2": null}, "Nb2": {"Vzz_1e21_V_per_m2": 2.49, "asymmetry": 0.9, "isotope": "93Nb", "quadrupole_coupling_size_MHz": 19.3, "highest_NQR_line_MHz": 3.0}, "Nb3": {"Vzz_1e21_V_per_m2": 1.48, "asymmetry": 0.87, "isotope": "93Nb", "quadrupole_coupling_size_MHz": 11.5, "highest_NQR_line_MHz": 1.79}, "Mo1": {"Vzz_1e21_V_per_m2": 0.65, "asymmetry": 0.74, "isotope": "95Mo", "quadrupole_coupling_size_MHz": 0.346, "highest_NQR_line_MHz": 0.096}, "Mo2": {"Vzz_1e21_V_per_m2": -0.82, "asymmetry": 0.01, "isotope": "95Mo", "quadrupole_coupling_size_MHz": 0.436, "highest_NQR_line_MHz": 0.131}, "Re": {"Vzz_1e21_V_per_m2": 4.01, "asymmetry": 0.21, "Vzz_axis": "along a", "isotope": "187Re", "quadrupole_coupling_size_MHz": 188, "highest_NQR_line_MHz": 56.0}}}, "structure": {"cell": {"a": 3.208, "b": 4.544, "c": 9.093}, "sites": [["Nb", "1a", 0, 0, 0], ["Nb", "1c", 0, 0, 0.5], ["Nb", "2r", 0, 0.5, 0.2523], ["Mo", "1f", 0.5, 0.5, 0], ["Mo", "2s", 0.5, 0, 0.2515], ["Re", "1h", 0.5, 0.5, 0.5]], "relaxed_in": "r²SCAN", "starting_structure": "a calculated one from the Alexandria database"}, "ground_state": {"method": "r²SCAN", "program": "dft", "energy_above_hull_meV_per_atom": 4, "magnetic_order": "none"}, "notes_on_the_results": {"notes": ["In 10²¹ V/m², Vzz comes out as −0.1 (asymmetry 0.09) at Nb1. That isn't given as a value, since it changes much with the k-points.", "By Löwdin's projections, Re's d orbitals hold 5.97 electrons, and dxy + dx²−y² − (dxz + dyz)/2 − dz² is +0.03, with z along the axis of Vzz. These counts move charge from anions to cations, so they compare only between sites with like neighbours, and to about 0.03 electron. A positive imbalance makes Vzz more positive, but uneven p orbitals, which aren't counted, often outweigh it.", "At Nb2, Nb3, Mo1 and Mo2, a coarser mesh of k-points may change the gradient by up to a quarter, or by 0.04 × 10²¹ V/m² where it is small.", "Where the asymmetry is near 1, Vzz's sign and axis say little."]}, "run_times": {"this_property": ["r²SCAN single point with electric field gradients, 2 runs (8 atoms, 800 eV cutoff): 16 s (1,400 k-points) and 44 s (2,964 k-points) on 16 vCPUs (AMD EPYC).", "r²SCAN single point (8 atoms, 640 k-points): 19 s on 4 vCPUs (AMD EPYC).", "Together these used 17 vCPU-minutes."]}}